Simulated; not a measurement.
{"formula": "C8H8N2O4S2", "space_group": "P-1", "property": "refractive index and optical absorption", "method": {"name": "r²SCAN+rVV10 by independent particles, moved to HSE06's gap, without excitons, local fields, phonons or spin–orbit coupling", "program": "dft", "known_error": "In our tests on three crystals of molecules or rare-gas atoms the refractive index was 6 to 9% too high, partly because their relaxed cells are denser than the measured ones."}, "notes": ["Local fields, which are strong in a molecule or a molecular ion, would lower the index most along its bonds, and can halve the birefringence, though they hardly changed a carbonate's.", "The onsets rest on HSE06's gap, which is too narrow in such crystals, and leave out excitons, which lower a real edge and so take back much of that error, or reverse it. In our two tests, that gap lay 0.3 and 0.4 eV above the measured edge of absorption.", "Coordinates of k are in the reciprocal axes of the conventional cell.", "The remaining notes are on the crystal's structure and ground state.", "In a crystal of molecules, the gap in r²SCAN+rVV10 was typically 35 to 45% narrower than by G₀W₀ in our tests."], "caution": "The crystal's structure or ground state is in some doubt; see the notes after the results.", "structure": {"cell": {"a": 7.303, "b": 7.762, "c": 9.943, "alpha": 85.15, "beta": 87.43, "gamma": 64.44}, "sites": [["C", "2i", 0.0667, 0.1431, 0.0721], ["C", "2i", 0.0945, 0.7187, 0.5325], ["C", "2i", 0.1705, 0.5486, 0.6146], ["C", "2i", 0.1484, 0.7214, 0.3966], ["C", "2i", 0.2315, 0.1221, 0.9802], ["C", "2i", 0.2991, 0.3757, 0.5626], ["C", "2i", 0.2778, 0.5489, 0.3459], ["C", "2i", 0.3498, 0.3783, 0.4266], ["H", "2i", -0.0085, 0.8499, 0.5753], ["H", "2i", 0.1274, 0.5509, 0.7204], ["H", "2i", 0.0911, 0.8533, 0.3324], ["H", "2i", 0.1784, 0.1404, 0.8768], ["H", "2i", 0.2844, 0.2307, 0.9956], ["H", "2i", 0.3574, 0.2431, 0.6255], ["H", "2i", 0.353, -0.0214, -0.0017], ["H", "2i", 0.3295, 0.735, 0.8208], ["O", "2i", 0.1752, 0.5299, 0.1041], ["O", "2i", 0.346, 0.0943, 0.3055], ["O", "2i", 0.3215, 0.9501, 0.6124], ["O", "2i", 0.45, 0.6332, 0.1231], ["N", "2i", 0.065, 0.8424, 0.8545], ["N", "2i", 0.5183, 0.2915, 0.1938], ["S", "2i", 0.3474, 0.5196, 0.1743], ["S", "2i", 0.4824, 0.175, 0.3342]], "relaxed_in": "r²SCAN+rVV10", "starting_structure": "a measured one from the Crystallography Open Database"}, "values": {"refractive_index_at_long_wavelengths": 1.73, "electronic_permittivity": 2.99, "refractive_index_at_589_nm": 1.76, "refractive_index_at_589_nm_by_polarisation": {"at 26° from a": 1.63, "at 36° from b": 1.8, "at 33° from c": 1.86}, "birefringence_at_long_wavelengths": 0.207, "birefringence_at_589_nm": 0.233, "abbe_number": 30, "onset_of_direct_absorption_at_1_per_μm_eV": 5.25, "onset_above_band_gap_eV": 0.06, "onset_of_direct_absorption_at_10_per_μm_eV": 5.32, "direct_absorption_at_589_nm_per_μm": 0, "efficiency_of_an_ideal_solar_cell_0.5_μm_thick_by_direct_absorption_percent": 0.0}, "ground_state": {"method": "r²SCAN+rVV10", "program": "dft", "energy_above_hull_meV_per_atom": 323, "magnetic_order": "none"}, "notes_on_the_results": {"notes": ["Every transition is moved up by 0.77 eV, which makes the least direct gap 5.20 eV, as in HSE06. That is also its band gap, to within 0.02 eV.", "The transition across r²SCAN+rVV10's least direct gap, at the zone-boundary point k = (0, 0.5, 0), is forbidden or nearly so: its Kane energy 2|p|²/m is under 0.01 eV. The first transition at that point whose mean Kane energy is 1 eV or more lies 0.27 eV higher.", "Some polarisation reaches 1 per μm at 5.23 eV, and at 5.45 eV all of them do, a spread of 0.22 eV. The first polarisation lies at 33° from b and the last at 27° from a, 90° apart.", "Up to 12 eV, the mean ε₂, smoothed by 0.1 eV, has peaks of 6.6 at 5.8 eV, 0.74 at 7.7 eV, 3.5 at 9.3 eV and 2.5 at 10.8 eV.", "The remaining notes are on the crystal's structure and ground state.", "The crystal's relaxation moved far from the starting structure.", "Its volume ends 9% smaller and its cell's c ends 8% shorter than in the measured structure from which it began. The calculation leaves out thermal and zero-point expansion."]}, "run_times": {"this_property": ["HSE06 single point with band energies (48 atoms, 12 k-points, bands at 6 k-points): 39 s on 16 vCPUs (Intel Xeon).", "r²SCAN+rVV10 single point with independent-particle optics (48 atoms, 48 k-points, 206 bands, k·p interpolation between the k-points): 66 s on 16 vCPUs (Intel Xeon).", "r²SCAN+rVV10 single point with independent-particle optics (48 atoms, 48 k-points, 1 k-point for the optics, 74 empty bands): 32 s on 16 vCPUs (Intel Xeon).", "Together these used 37 vCPU-minutes."]}}